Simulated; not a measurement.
{"material": "amorphous Sb₂₇Ge₁₄Te₅₉", "family": "selector and phase-change alloys", "design": {"base": "Te", "second": "Ge", "second_percent": 14, "third": "Sb", "third_percent": 27, "fourth": null, "fourth_percent": 0}, "nominal_atomic_percent": {"Ge": 14.0, "Sb": 27.0, "Te": 59.0}, "method": "One cell of this glass, which learned potentials quenched from the melt and DFT then relaxed. One cell's values scatter about the glass's. The melts were cooled under a load, which was chosen to bring six trial glasses near their measured densities. So fast a quench leaves more disorder than a real glass has, and the composition may really crystallise or unmix. VASP then calculated the cells in r²SCAN+rVV10 at one k-point, without spin. A cell counts as relaxed if no force is over 0.15 eV/Å. A learned potential proposes how the ions follow a strain or a field, and directions in which it slides are pinned. That can leave one cell's modulus a fifth too high. The moduli are Voigt's averages, an upper bound. Neighbours are counted within 0.4 Å of the sum of their covalent radii but not across four-membered rings, and their means are over the atoms. The mean bond length averages each kind of bond's median. The formation energy is from the elements' crystals and molecules, whose runs had their own cutoff and k-meshes, with no correction. The electrons' responses are plain r²SCAN's. The spectrum is of independent electrons on a finer mesh, with the empty bands raised by HSE06's shift. Tauc's line is fitted where α is 100,000 to 400,000 per cm. The index is at 1550 nm, from that spectrum alone. The index leaves out the defects' absorption, below the Tauc gap or under 0.25 eV in r²SCAN. A nearly gapless cell's index can be a fifth from the others'.", "check_against_measurements": {"summary": "Against measurements on chalcogenide films and glasses, this method's mean error, and its root-mean-square error in a change, were: density 3% low and 4% (32 cases, and 1 with no value); Young's modulus 14% low and 20% (32 cases); index 7% high and 11% (18 cases); dielectric constant κ 4% high and 24% (8 cases, and 2 with no value); Tauc gap 22% low and 29% (27 cases). Over amorphous materials of all sorts, they were 1% high and 2% for 50 bond lengths, and 1% high and 13% for 53 coordination numbers. Between like materials the Tauc gap did no better than predicting no change. There were too few cases to judge dielectric constant κ. No formation energy or thermal conductivity was compared.", "properties": {"density": {"bar": "met", "least_change_taken_as_resolved": "10%"}, "Young's modulus": {"bar": "missed, with an error in a change of 20%, against a bar of 13% and 44% for predicting no change", "least_change_taken_as_resolved": "22%"}, "refractive index": {"bar": "missed, with an error in a change of 11%, against a bar of 3.5% and 22% for predicting no change", "least_change_taken_as_resolved": "13%"}, "mean bond length": {"bar": "missed, with an error in a change of 2.7% among films, against a bar of 2% and 22% for predicting no change", "least_change_taken_as_resolved": "4%"}, "mean coordination number": {"bar": "missed, with an error in a change of 13% (15% among films), against a bar of 10% and 69% for predicting no change", "least_change_taken_as_resolved": "17%"}}, "failed": {"Tauc gap, between like materials": "an error in a change of 29%, against a bar of 9% and 24% for predicting no change"}}, "atoms_in_the_cell": {"Ge": 14, "Sb": 28, "Te": 60}, "density_g_per_cm3": 5.728, "youngs_modulus_gpa": 20.665, "mean_coordination": 2.824, "mean_bond_length_angstrom": 2.873, "formation_energy_ev_per_atom": 0.014, "refractive_index": 5.163, "tauc_gap_ev": 0.636, "bulk_modulus_gpa": 18.111, "shear_modulus_gpa": 7.888, "electronic_dielectric_constant": 20.948, "hse06_gap_between_levels_at_gamma_ev": 0.779, "failures": [], "structure_from_the_learned_potential": {"cubic_cell_side_angstrom": 15.022, "positions_angstrom": {"Ge": [[6.227, 14.44, 7.986], [2.161, 0.526, 1.749], [0.254, 6.194, 1.915], [2.948, 8.755, 1.038], [4.76, 12.839, 4.528], [3.356, 14.862, 10.337], [0.263, 3.741, 14.052], [0.364, 9.552, 3.774], [0.627, 13.057, 4.666], [3.817, 5.037, 14.226], [9.472, 10.064, 12.449], [14.665, 1.278, 13.634], [12.675, 14.418, 1.678], [14.696, 0.634, 11.178]], "Sb": [[6.026, 2.107, 11.903], [7.745, 5.554, 14.721], [9.081, 11.534, 8.54], [6.139, 12.426, 11.548], [8.667, 13.572, 4.86], [2.19, 6.583, 10.934], [12.837, 2.868, 4.171], [2.284, 8.1, 7.01], [13.377, 12.263, 12.942], [10.299, 2.511, 0.646], [5.371, 2.285, 5.621], [14.081, 8.672, 14.975], [5.78, 6.487, 8.824], [0.715, 1.34, 6.559], [13.445, 3.43, 8.62], [3.799, 4.467, 2.628], [13.342, 13.028, 8.939], [7.774, 9.421, 2.144], [12.227, 9.064, 9.91], [6.226, 8.933, 13.593], [5.155, 12.158, 0.693], [12.119, 6.316, 6.419], [5.858, 6.508, 4.744], [8.809, 1.233, 12.178], [10.44, 6.156, 2.804], [10.375, 12.881, 1.069], [12.0, 10.411, 5.928], [11.777, 6.32, 13.806]], "Te": [[14.721, 9.826, 12.451], [4.524, 14.834, 12.835], [8.353, 7.954, 4.556], [13.418, 11.952, 3.859], [2.175, 7.401, 3.432], [12.493, 4.544, 1.339], [7.729, 11.393, 14.569], [11.716, 10.789, 14.783], [0.121, 0.573, 3.62], [5.147, 1.966, 2.801], [12.134, 0.612, 14.178], [14.129, 10.165, 7.817], [14.578, 4.898, 6.302], [7.329, 9.842, 10.624], [9.957, 11.106, 3.25], [0.679, 13.257, 10.947], [6.609, 14.032, 2.912], [3.16, 4.347, 5.368], [7.139, 5.046, 6.818], [10.132, 8.803, 7.938], [1.218, 3.656, 1.829], [0.704, 13.636, 7.309], [11.035, 13.094, 7.022], [8.069, 0.954, 6.349], [8.141, 14.043, 10.207], [3.216, 5.244, 8.638], [11.241, 11.662, 10.897], [8.248, 4.327, 2.203], [10.936, 0.831, 3.217], [0.823, 14.242, 14.696], [3.846, 10.434, 13.631], [5.025, 10.33, 2.861], [4.887, 6.56, 12.23], [12.309, 0.56, 10.183], [8.28, 0.384, 14.809], [13.44, 4.447, 12.002], [4.374, 12.526, 9.334], [7.101, 11.774, 6.416], [12.831, 1.338, 6.638], [2.455, 9.166, 9.631], [10.859, 4.865, 9.195], [0.806, 10.603, 1.243], [5.822, 3.264, 14.616], [3.891, 14.957, 6.232], [2.74, 13.045, 2.642], [14.239, 6.185, 9.999], [2.162, 10.696, 5.498], [7.164, 4.856, 10.816], [5.015, 8.592, 6.461], [8.72, 3.102, 9.154], [1.109, 2.129, 9.516], [10.203, 7.548, 11.643], [12.809, 7.957, 4.177], [1.338, 6.94, 14.489], [5.702, 7.361, 1.031], [9.934, 4.03, 13.155], [2.409, 3.515, 12.503], [10.523, 4.252, 5.244], [5.146, 1.706, 9.143], [9.799, 7.806, 0.424]]}}, "structure_relaxed_by_dft": {"cubic_cell_side_angstrom": 15.186, "positions_angstrom": {"Ge": [[6.254, 14.754, 8.328], [2.313, 0.406, 1.693], [0.304, 6.121, 1.695], [2.937, 8.805, 0.939], [4.66, 12.873, 4.803], [3.381, 15.12, 10.899], [0.284, 3.594, 13.95], [0.418, 9.077, 3.703], [0.361, 13.72, 4.418], [3.865, 5.091, 14.282], [9.515, 10.294, 12.638], [15.015, 1.075, 13.482], [12.751, 14.418, 2.105], [14.829, 0.446, 11.032]], "Sb": [[6.656, 1.668, 12.158], [7.715, 5.627, 14.851], [9.046, 11.869, 8.851], [6.282, 12.661, 11.807], [8.597, 13.846, 5.089], [2.28, 6.599, 11.12], [12.941, 2.987, 4.292], [2.369, 7.921, 7.076], [13.754, 12.621, 13.12], [10.53, 2.613, 0.795], [5.522, 2.25, 5.413], [14.163, 8.807, 14.978], [6.004, 6.483, 9.001], [0.877, 1.346, 6.678], [13.756, 3.706, 8.719], [3.85, 4.365, 2.796], [13.457, 13.014, 8.849], [7.736, 9.574, 2.15], [12.118, 9.155, 9.911], [6.172, 8.955, 13.746], [5.068, 12.234, 0.836], [12.218, 6.442, 6.448], [5.892, 6.757, 4.959], [10.314, 1.11, 12.529], [10.594, 6.294, 2.767], [10.507, 13.001, 1.194], [11.794, 10.661, 6.024], [11.735, 6.324, 13.888]], "Te": [[14.918, 10.095, 12.582], [4.759, 15.082, 13.332], [8.386, 8.058, 4.552], [13.382, 12.431, 3.827], [2.193, 7.178, 3.394], [12.635, 4.74, 1.354], [7.602, 11.643, 14.902], [12.008, 11.104, 14.924], [0.277, 0.995, 3.448], [4.763, 1.664, 2.629], [12.479, 0.616, 14.318], [14.007, 10.221, 7.858], [14.734, 5.129, 6.348], [7.374, 10.092, 10.814], [9.841, 11.241, 3.321], [0.617, 13.211, 10.675], [6.432, 14.034, 3.088], [3.168, 4.097, 5.521], [7.186, 5.082, 6.857], [10.062, 9.067, 7.906], [1.475, 3.71, 1.491], [0.816, 13.686, 7.032], [10.968, 13.264, 7.081], [8.147, 1.005, 6.64], [8.322, 14.303, 10.554], [3.362, 5.353, 8.766], [11.4, 11.74, 10.917], [8.428, 4.367, 2.143], [11.008, 0.987, 3.387], [0.724, 14.041, 14.633], [3.785, 10.489, 13.885], [4.962, 10.328, 2.982], [5.116, 6.605, 12.281], [12.421, 0.437, 10.086], [8.681, 0.497, 14.782], [13.492, 4.272, 12.072], [4.386, 12.832, 9.713], [7.028, 12.104, 6.698], [13.109, 1.439, 6.719], [1.988, 9.144, 9.57], [11.234, 5.382, 9.154], [0.652, 10.495, 1.42], [5.914, 3.3, 14.553], [4.064, 0.065, 6.448], [2.53, 13.149, 2.937], [14.59, 6.179, 10.372], [1.64, 10.457, 5.501], [7.522, 4.761, 10.783], [5.043, 8.816, 6.719], [9.363, 3.321, 9.217], [1.148, 2.055, 9.516], [10.032, 7.762, 11.873], [13.096, 8.23, 3.96], [1.29, 7.078, 14.458], [5.679, 7.295, 0.979], [9.956, 4.067, 13.353], [2.484, 3.633, 12.415], [10.632, 4.332, 5.337], [5.108, 1.803, 9.751], [9.912, 7.892, 0.432]]}}, "run_times": ["melt and quench on a learned NEP in LAMMPS, and an anneal on PET-MAD-S 1.6, 6 runs (98 to 102 atoms): 816 to 1,701 s each on 4 vCPUs (AMD EPYC, Intel Xeon).", "r²SCAN+rVV10 relaxation in VASP, 6 runs (98 to 102 atoms): 689 to 1,761 s each on 16 vCPUs (AMD EPYC, Intel Xeon).", "r²SCAN response to a field in VASP, with no result, 3 runs: 121 to 8,511 s each on 16 vCPUs (AMD EPYC, Intel Xeon).", "r²SCAN+rVV10 elastic constants in VASP, 6 runs (98 to 102 atoms): 782 to 1,614 s each on 16 vCPUs (AMD EPYC, Intel Xeon).", "HSE06 levels in VASP, 4 runs (98 to 102 atoms): 156 to 253 s each on 16 vCPUs (AMD EPYC).", "r²SCAN optical spectrum in VASP, 4 runs (98 to 102 atoms): 472 to 986 s each on 16 vCPUs (AMD EPYC).", "r²SCAN response to a field in VASP (102 atoms): 9,580 s on 16 vCPUs (AMD EPYC).", "r²SCAN+rVV10 force constants in VASP (102 atoms): 802 s on 16 vCPUs (Intel Xeon)."]}